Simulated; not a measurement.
{"formula": "Ni8AlGe2", "space_group": "Immm", "property": "orbital make-up of the electronic states", "method": {"name": "r²SCAN, with Löwdin's projections of the states", "program": "our DFT code", "known_error": "In our tests on 61 crystals, our DFT code and VASP agreed within 0.05 eV on a centre and 1 point on a share nine times in ten, but another choice of orbitals often changes a share by 10 to 60% of itself, and typically moves a centre by 0.1 eV, or by 0.3 for an early metal's d and 0.7 for a metal's p."}, "notes": ["Our DFT code projects the states on free atoms' orbitals, made orthogonal by Löwdin's method, and our own script averages over energy, so counts and shares are approximate.", "A shell's centre is the mean energy of the middle 80% of its filled states, over all its element's atoms, and its marks are the means around their 10% and 90% points. Its count includes its share of the bonds, so a formally empty shell has one too.", "Energies are from the Fermi level, and states are counted down to −12 eV, or −17 for Al 3p, Ge 4s and Ge 4p. A shell may have gaps between its marks, so its centre is a mean and needn't be a level. Weight in a distant band can pull a mark far out, and the centre too.", "Densities of states are of both spins, and are converged to about 5%, except beside narrow peaks and in dips. Those at the Fermi level are averaged over about 0.1 eV, so beside a steep edge they take in its tail.", "The rest of the states lies in shells that aren't named, such as most elements' outer s, or in no orbital, as between the atoms. Most metals' empty p shells aren't projected on, so their neighbours' counts and shares take in part of that weight."], "structure": {"cell": {"a": 3.662, "b": 6.38, "c": 10.876}, "sites": [["Ni", "4g", 0, 0.2854, 0], ["Ni", "4i", 0, 0, 0.153], ["Ni", "8l", 0, 0.2325, 0.3364], ["Al", "2b", 0, 0.5, 0.5], ["Ge", "4j", 0.5, 0, 0.3208]], "relaxed_in": "r²SCAN", "starting_structure": "a calculated one from the Alexandria database"}, "values": {"filled_shells": {"Ni 3d": {"electrons_per_atom": 8.9, "centre_eV": -1.9, "lower_mark_eV": -3.8, "upper_mark_eV": -0.6}, "Al 3p": {"electrons_per_atom": 2.5, "centre_eV": -4.04, "lower_mark_eV": -7.0, "upper_mark_eV": -1.8}, "Ge 4s": {"electrons_per_atom": 1.5, "centre_eV": -9.95, "lower_mark_eV": -11.5, "upper_mark_eV": -4.7}, "Ge 4p": {"electrons_per_atom": 3.2, "centre_eV": -4.57, "lower_mark_eV": -6.7, "upper_mark_eV": -1.7}}, "states_at_the_fermi_level_per_eV_per_atom": 0.51, "mean_states_per_eV_per_atom_in_ranges_from_the_fermi_level": {"−1.5 to 0 eV": 1.95, "−0.3 to 0 eV": 0.95, "0 to 0.3 eV": 0.4, "0 to 1.5 eV": 0.4}, "shares_at_the_fermi_level_percent": {"Ni 3d": 79, "Ge 4p": 8, "Al 3p": 3, "Ge 4s": 2, "the rest": 8}, "states_at_the_fermi_level_per_eV_per_atom_of_its_element": {"Ni 3d": 0.55, "Al 3p": 0.19, "Ge 4s": 0.042, "Ge 4p": 0.21}}, "ground_state": {"method": "r²SCAN", "program": "our DFT code", "energy_above_hull_meV_per_atom": 48, "magnetic_order": "none"}, "notes_on_the_results": {"notes": ["Within 1.5 eV of the Fermi level the density of states, per eV and atom and averaged over about 0.1 eV, is highest (3.01) at −0.95 eV. It stays above half of that from −2.03 to −0.68 eV, which reaches beyond those 1.5 eV. Within 1.5 eV of the Fermi level it is lowest (0.29) at the upper end of that range."]}, "run_times": {"this_property": ["Our DFT code, r²SCAN single point with density of states (11 atoms, 10×10×10 k-mesh, 19×19×19 k-mesh for the density of states): 70 s on 16 vCPUs (AMD EPYC)."]}}